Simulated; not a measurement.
{"formula": "Ca3Bi2", "space_group": "P-3m1", "property": "refractive index and optical absorption", "method": {"name": "r²SCAN with spin–orbit coupling, by independent particles, with the shift that would give HSE06's gap without the coupling, and without excitons, local fields or phonons", "program": "dft", "known_error": "In our tests it missed 15 measured gaps of compounds of Tl, Pb or Bi by 0.4 eV on average, mostly too low, and eight refractive indices were 4% too high."}, "notes": ["Each transition is smeared by 0.1 eV, which limits how well an onset is placed.", "The remaining notes are on the crystal's structure and ground state.", "Without spin–orbit coupling, the gap in r²SCAN+rVV10 of a compound of Pb, Bi or Po can be far wider than the real one, as it is in PbTe and Bi₂Te₃.", "With spin–orbit coupling a gap in r²SCAN+rVV10 is usually too narrow, so it needn't be nearer the real one than the gap without."], "caution": "Some of these results are doubtful; see the notes after them.", "structure": {"cell": {"a": 5.206, "c": 7.456}, "sites": [["Ca", "1a", 0, 0, 0], ["Ca", "2d", "1/3", "2/3", 0.3376], ["Bi", "2d", "1/3", "2/3", 0.7802]], "relaxed_in": "r²SCAN+rVV10", "starting_structure": "a calculated one from the Open Quantum Materials Database"}, "values": {"refractive_index_at_long_wavelengths": 3.2, "electronic_permittivity": 10.3, "refractive_index_at_589_nm": 3.91, "refractive_index_at_589_nm_by_polarisation": {"across c": 3.56, "along c": 4.53}, "birefringence_at_long_wavelengths": 0.122, "birefringence_at_589_nm": 0.971, "abbe_number": null, "onset_of_direct_absorption_at_1_per_μm_eV": 1.16, "onset_above_band_gap_eV": 0.39, "onset_of_direct_absorption_at_10_per_μm_eV": 1.69, "direct_absorption_at_589_nm_per_μm": 24, "efficiency_of_an_ideal_solar_cell_0.5_μm_thick_by_direct_absorption_percent": 19.8}, "ground_state": {"method": "r²SCAN+rVV10", "program": "dft", "energy_above_hull_meV_per_atom": 27, "magnetic_order": "none"}, "notes_on_the_results": {"notes": ["Every transition is moved down by 0.11 eV, which without the coupling would make the least direct gap 1.01 eV, as in HSE06. The coupling narrows r²SCAN's least direct gap by 0.22 eV, to 0.91 eV, which the shift makes 0.80 eV. It narrows r²SCAN's band gap by 0.25 eV, and the same change turns the 1.01 eV in HSE06 into 0.77 eV.", "Direct absorption that is under 1 per μm, but can still matter in a thick piece, begins at the least direct gap of 0.80 eV. The absorption at 589 nm is rough: near that height above the edge, a sum on this k-mesh without the coupling is up to 20% off the converged absorption. The absorption that is given below without the coupling is the converged one.", "Some polarisation reaches 1 per μm at 0.89 eV, and at 1.35 eV all of them do, a spread of 0.46 eV. By axis, it is first reached at 1.35 eV across c and 0.89 eV along c. In between, the strongest absorption falls back to 1.4 per μm, at 1.06 eV.", "Up to 8 eV, the mean ε₂, smoothed, has peaks of 15 at 2.5 eV and 12 at 3.2 eV.", "Light of 589 nm lies above the direct gap, so the index there is the real part of a complex one, which we haven't tested and which can change fast with the wavelength. The mean index doesn't rise from 656 nm to 486, where it is 4.10 and 3.35, so it has no Abbe number.", "Sunlight (AM1.5G) offers 56.4 mA/cm² above the band gap of 0.77 eV, of which a film 500 nm thick on a mirror, with no reflection at its front, absorbs 44.5. With only the radiative loss of a perfect absorber with that gap, a film's efficiency would be 19.8%.", "Without the coupling, by the same functional and shift, absorption would reach 1 per μm at 1.39 eV, which is 0.38 eV above its band gap of 1.01 eV; the spread between polarisations would be 0.52 eV; at 589 nm the absorption would be 22 per μm and the index 4.36; a film's efficiency would be 23.7%.", "The remaining notes are on the crystal's structure and ground state.", "The crystal lies 27 meV per atom above another structure of this formula, one from our own calculations in space group Pnma."]}, "run_times": {"this_property": ["r²SCAN single point, 2 runs (5 atoms): 8 s (240 k-points) and 10 s (75 k-points) on 4 vCPUs (AMD EPYC).", "r²SCAN single point with band energies, 2 runs (5 atoms, 75 k-points): 6 s (bands at 16 k-points) and 10 s (bands at 61 k-points) on 4 vCPUs (AMD EPYC).", "HSE06 single point with band energies (5 atoms, 100 k-points, bands at 2 k-points): 23 s on 16 vCPUs (AMD EPYC).", "r²SCAN+SOC single point with band energies (5 atoms, 75 k-points, with a search for the band edges over many further k-points): 7 s on 16 vCPUs (AMD EPYC).", "r²SCAN+SOC single point with independent-particle optics (5 atoms, 144 k-points, 9,216-point k-mesh for the optics, 92 empty bands): 29 min on 16 vCPUs (AMD EPYC).", "r²SCAN single point with independent-particle optics (5 atoms, 144 k-points, 9,216-point k-mesh for the optics, 46 empty bands): 79 s on 16 vCPUs (AMD EPYC).", "r²SCAN single point with independent-particle optics (5 atoms, 108 k-points, 46 empty bands): 3.6 min on 4 vCPUs (AMD EPYC).", "Together these used 8.5 vCPU-hours."]}}